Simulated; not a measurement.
{"series": "Ions by the loss of F from TaFClₙ, in the gas", "what_changes": "the number of Cl ligands, n", "about": "These values are gathered from the members' own records, and the series may have further members that aren't given here. A pair of members is compared in the methods that have both. The methods disagree on it if two put it in opposite orders, each by more than any stated margin, and it's otherwise too close to tell if one is within that margin. Signs are counted likewise. A percentage is null where the mean size is within the margin. Agreement between methods doesn't show that they're right.", "quantities": [{"quantity": "the threshold at 0 K of dissociative attachment, with the electron on what is lost, in eV", "methods_and_checks": ["A threshold is the least energy that an electron has to bring for the parts at rest, with no barrier or resonance calculated, and a negative one means that the step gives out energy. Single points in PySCF, in a triple-zeta basis with diffuse functions (quadruple zeta for CCSD(T)), on ωB97X-D3(BJ) structures, with a shared spin–orbit shift and, unless the value is vertical, zero-point energy. A member may never have been made. Each ion has the lowest form that any start reached. Other isomers weren't searched for, and may lie lower. Thresholds of attachment aren't checked against measurements."], "members": [{"member": "e⁻ + TaF → Ta + F⁻", "note": "The spin–orbit shift, which is only rough for a transition metal's ions, is 0.18 eV for this value. In the reference determinant of CCSD(T), TaF is a mixture of spins (⟨S²⟩ is 2.16, against 2.00 for a pure triplet), which makes CCSD(T) and B2GP-PLYP-D3(BJ) less sure. Its own record has more doubts.", "ωB97M-V": 2.58, "PBE0-D3(BJ)": 2.66, "r²SCAN-D4": 2.73, "B2GP-PLYP-D3(BJ)": 2.52, "CCSD(T)": 2.66}, {"member": "e⁻ + TaFCl → TaCl + F⁻", "note": "The methods disagree on the spin of TaCl: the quintet is lower in PBE0-D3(BJ) and r²SCAN-D4, by up to 0.22 eV. The relaxed TaCl is taken as the triplet in every method. The spin–orbit shift, which is only rough for a transition metal's ions, is 0.40 eV for this value. Its own record has more doubts.", "ωB97M-V": 3.11, "PBE0-D3(BJ)": 3.5, "r²SCAN-D4": 3.7, "B2GP-PLYP-D3(BJ)": 3.31, "CCSD(T)": 3.23}, {"member": "e⁻ + TaFCl2 → TaCl2 + F⁻", "note": "The methods disagree on the spin of TaCl2: the doublet is lower in ωB97M-V, by up to 0.03 eV. The relaxed TaCl2 is taken as the quartet in every method. The triplet of TaFCl2 lies too close to its singlet to be sure of its spin. Its own record has more doubts.", "ωB97M-V": 3.23, "PBE0-D3(BJ)": 3.02, "r²SCAN-D4": 3.2, "B2GP-PLYP-D3(BJ)": 3.07, "CCSD(T)": 3.07}, {"member": "e⁻ + TaFCl3 → TaCl3 + F⁻", "note": "The methods disagree on the spin of TaCl3: the triplet is lower in PBE0-D3(BJ), by up to 0.03 eV. The relaxed TaCl3 is taken as the singlet in every method. In ωB97M-V, TaCl3 is a mixture of spins (⟨S²⟩ is 0.43, against 0.00 for a pure singlet), and no energy is corrected for that.", "ωB97M-V": 2.46, "PBE0-D3(BJ)": 2.6, "r²SCAN-D4": 2.68, "B2GP-PLYP-D3(BJ)": 2.51, "CCSD(T)": 2.46}, {"member": "e⁻ + TaFCl4 → TaCl4 + F⁻", "ωB97M-V": 1.94, "PBE0-D3(BJ)": 2.02, "r²SCAN-D4": 2.22, "B2GP-PLYP-D3(BJ)": 2.04, "CCSD(T)": 2.02}], "agreement": {"margin": 0.05, "all methods": {"on_each_member's_sign": {"agree": 5, "disagree": 0}, "on_each_pair's_order": {"agree": 8, "disagree": 1, "too_close_to_tell": 1}}, "PBE0-D3(BJ) against ωB97M-V": {"on_each_member's_sign": {"agree": 5, "disagree": 0}, "on_each_pair's_order": {"agree": 9, "disagree": 1}, "mean_difference": 0.096, "mean_absolute_difference_as_percent_of_the_mean_size": 6.8, "mean_absolute_difference_in_changes_between_members_as_percent_of_their_mean_size": 39.0}, "r²SCAN-D4 against ωB97M-V": {"on_each_member's_sign": {"agree": 5, "disagree": 0}, "on_each_pair's_order": {"agree": 8, "disagree": 1, "too_close_to_tell": 1}, "mean_difference": 0.242, "mean_absolute_difference_as_percent_of_the_mean_size": 9.5, "mean_absolute_difference_in_changes_between_members_as_percent_of_their_mean_size": 42.4}, "B2GP-PLYP-D3(BJ) against ωB97M-V": {"on_each_member's_sign": {"agree": 5, "disagree": 0}, "on_each_pair's_order": {"agree": 8, "disagree": 1, "too_close_to_tell": 1}, "mean_difference": 0.026, "mean_absolute_difference_as_percent_of_the_mean_size": 4.3, "mean_absolute_difference_in_changes_between_members_as_percent_of_their_mean_size": 27.2}, "CCSD(T) against ωB97M-V": {"on_each_member's_sign": {"agree": 5, "disagree": 0}, "on_each_pair's_order": {"agree": 9, "disagree": 1}, "mean_difference": 0.024, "mean_absolute_difference_as_percent_of_the_mean_size": 3.3, "mean_absolute_difference_in_changes_between_members_as_percent_of_their_mean_size": 19.8}}}, {"quantity": "the threshold at 0 K of dissociative ionisation, in eV", "methods_and_checks": ["A threshold is the least energy that an electron has to bring for the parts at rest, with no barrier or resonance calculated, and a negative one means that the step gives out energy. Single points in PySCF, in a triple-zeta basis with diffuse functions (quadruple zeta for CCSD(T)), on ωB97X-D3(BJ) structures, with a shared spin–orbit shift and, unless the value is vertical, zero-point energy. A member may never have been made. Each ion has the lowest form that any start reached. Other isomers weren't searched for, and may lie lower. The check that follows covers only the members that are marked as within it. On 16 measured thresholds of dissociative ionisation (of halomethanes, three hydrides and three carbonyls), ωB97M-V is off by a mean of 0.25 eV (2.1%), which passes the limit of 3% that was set beforehand, as do its trends."], "members": [{"member": "e⁻ + TaF → Ta⁺ + F + 2 e⁻", "note": "In the reference determinant of CCSD(T), TaF is a mixture of spins (⟨S²⟩ is 2.16, against 2.00 for a pure triplet), which makes CCSD(T) and B2GP-PLYP-D3(BJ) less sure. One determinant may give only part of the spin–orbit lowering of the free Ta⁺, so thresholds that produce it may be too high.", "ωB97M-V": 13.62, "PBE0-D3(BJ)": 13.27, "r²SCAN-D4": 13.27, "B2GP-PLYP-D3(BJ)": 13.49, "CCSD(T)": 13.64}, {"member": "e⁻ + TaFCl → TaCl⁺ + F + 2 e⁻", "note": "The doublet of TaFCl lies too close to its quartet to be sure of its spin.", "ωB97M-V": 14.06, "PBE0-D3(BJ)": 13.99, "r²SCAN-D4": 14.15, "B2GP-PLYP-D3(BJ)": 14.09, "CCSD(T)": 14.12}, {"member": "e⁻ + TaFCl2 → TaCl2⁺ + F + 2 e⁻", "note": "The triplet of TaFCl2 lies too close to its singlet to be sure of its spin. In ωB97M-V, TaFCl2 is a mixture of spins (⟨S²⟩ is 0.29, against 0.00 for a pure singlet), and no energy is corrected for that.", "ωB97M-V": 14.28, "PBE0-D3(BJ)": 14.0, "r²SCAN-D4": 14.18, "B2GP-PLYP-D3(BJ)": 14.13, "CCSD(T)": 14.24}, {"member": "e⁻ + TaFCl3 → TaCl3⁺ + F + 2 e⁻", "ωB97M-V": 13.49, "PBE0-D3(BJ)": 13.33, "r²SCAN-D4": 13.45, "B2GP-PLYP-D3(BJ)": 13.36, "CCSD(T)": 13.39}, {"member": "e⁻ + TaFCl4 → TaCl4⁺ + F + 2 e⁻", "ωB97M-V": 12.53, "PBE0-D3(BJ)": 12.37, "r²SCAN-D4": 12.53, "B2GP-PLYP-D3(BJ)": 12.42, "CCSD(T)": 12.49}], "agreement": {"margin": 0.05, "all methods": {"on_each_member's_sign": {"agree": 5, "disagree": 0}, "on_each_pair's_order": {"agree": 8, "disagree": 1, "too_close_to_tell": 1}}, "PBE0-D3(BJ) against ωB97M-V": {"on_each_member's_sign": {"agree": 5, "disagree": 0}, "on_each_pair's_order": {"agree": 8, "disagree": 1, "too_close_to_tell": 1}, "mean_difference": -0.204, "mean_absolute_difference_as_percent_of_the_mean_size": 1.5, "mean_absolute_difference_in_changes_between_members_as_percent_of_their_mean_size": 16.7}, "r²SCAN-D4 against ωB97M-V": {"on_each_member's_sign": {"agree": 5, "disagree": 0}, "on_each_pair's_order": {"agree": 8, "disagree": 1, "too_close_to_tell": 1}, "mean_difference": -0.08, "mean_absolute_difference_as_percent_of_the_mean_size": 0.9, "mean_absolute_difference_in_changes_between_members_as_percent_of_their_mean_size": 24.1}, "B2GP-PLYP-D3(BJ) against ωB97M-V": {"on_each_member's_sign": {"agree": 5, "disagree": 0}, "on_each_pair's_order": {"agree": 9, "disagree": 0, "too_close_to_tell": 1}, "mean_difference": -0.098, "mean_absolute_difference_as_percent_of_the_mean_size": 0.8, "mean_absolute_difference_in_changes_between_members_as_percent_of_their_mean_size": 9.3}, "CCSD(T) against ωB97M-V": {"on_each_member's_sign": {"agree": 5, "disagree": 0}, "on_each_pair's_order": {"agree": 10, "disagree": 0}, "mean_difference": -0.02, "mean_absolute_difference_as_percent_of_the_mean_size": 0.4, "mean_absolute_difference_in_changes_between_members_as_percent_of_their_mean_size": 9.3}}}, {"quantity": "the threshold at 0 K of dissociative attachment, with the electron on what remains, in eV", "methods_and_checks": ["A threshold is the least energy that an electron has to bring for the parts at rest, with no barrier or resonance calculated, and a negative one means that the step gives out energy. Single points in PySCF, in a triple-zeta basis with diffuse functions (quadruple zeta for CCSD(T)), on ωB97X-D3(BJ) structures, with a shared spin–orbit shift and, unless the value is vertical, zero-point energy. A member may never have been made. Each ion has the lowest form that any start reached. Other isomers weren't searched for, and may lie lower. Thresholds of attachment aren't checked against measurements."], "members": [{"member": "e⁻ + TaF → Ta⁻ + F", "note": "The spin–orbit shift, which is only rough for a transition metal's ions, is 0.13 eV for this value. In the reference determinant of CCSD(T), TaF is a mixture of spins (⟨S²⟩ is 2.16, against 2.00 for a pure triplet), which makes CCSD(T) and B2GP-PLYP-D3(BJ) less sure. Its own record has more doubts.", "ωB97M-V": 6.13, "PBE0-D3(BJ)": 5.74, "r²SCAN-D4": 5.8, "B2GP-PLYP-D3(BJ)": 6.08, "CCSD(T)": 6.02}, {"member": "e⁻ + TaFCl → TaCl⁻ + F", "note": "The spin–orbit shift, which is only rough for a transition metal's ions, is 0.36 eV for this value. The doublet of TaFCl lies too close to its quartet to be sure of its spin.", "ωB97M-V": 5.32, "PBE0-D3(BJ)": 5.49, "r²SCAN-D4": 5.72, "B2GP-PLYP-D3(BJ)": 5.51, "CCSD(T)": 5.42}, {"member": "e⁻ + TaFCl2 → TaCl2⁻ + F", "note": "The methods disagree on the spin of TaCl2⁻: the singlet is lower in r²SCAN-D4, by up to 0.10 eV. The relaxed TaCl2⁻ is taken as the triplet in every method. The triplet of TaFCl2 lies too close to its singlet to be sure of its spin. Its own record has more doubts.", "ωB97M-V": 4.86, "PBE0-D3(BJ)": 4.9, "r²SCAN-D4": 5.28, "B2GP-PLYP-D3(BJ)": 4.87, "CCSD(T)": 4.8}, {"member": "e⁻ + TaFCl3 → TaCl3⁻ + F", "note": "The doublet of TaCl3⁻ lies too close to its quartet to be sure of its spin.", "ωB97M-V": 4.53, "PBE0-D3(BJ)": 4.4, "r²SCAN-D4": 4.68, "B2GP-PLYP-D3(BJ)": 4.62, "CCSD(T)": 4.5}, {"member": "e⁻ + TaFCl4 → TaCl4⁻ + F", "note": "The singlet of TaCl4⁻ lies too close to its triplet to be sure of its spin.", "ωB97M-V": 3.35, "PBE0-D3(BJ)": 3.45, "r²SCAN-D4": 3.81, "B2GP-PLYP-D3(BJ)": 3.65, "CCSD(T)": 3.54}], "agreement": {"margin": 0.05, "all methods": {"on_each_member's_sign": {"agree": 5, "disagree": 0}, "on_each_pair's_order": {"agree": 10, "disagree": 0}}, "PBE0-D3(BJ) against ωB97M-V": {"on_each_member's_sign": {"agree": 5, "disagree": 0}, "on_each_pair's_order": {"agree": 10, "disagree": 0}, "mean_difference": -0.042, "mean_absolute_difference_as_percent_of_the_mean_size": 3.4, "mean_absolute_difference_in_changes_between_members_as_percent_of_their_mean_size": 21.3}, "r²SCAN-D4 against ωB97M-V": {"on_each_member's_sign": {"agree": 5, "disagree": 0}, "on_each_pair's_order": {"agree": 10, "disagree": 0}, "mean_difference": 0.22, "mean_absolute_difference_as_percent_of_the_mean_size": 7.3, "mean_absolute_difference_in_changes_between_members_as_percent_of_their_mean_size": 29.1}, "B2GP-PLYP-D3(BJ) against ωB97M-V": {"on_each_member's_sign": {"agree": 5, "disagree": 0}, "on_each_pair's_order": {"agree": 10, "disagree": 0}, "mean_difference": 0.108, "mean_absolute_difference_as_percent_of_the_mean_size": 2.6, "mean_absolute_difference_in_changes_between_members_as_percent_of_their_mean_size": 13.9}, "CCSD(T) against ωB97M-V": {"on_each_member's_sign": {"agree": 5, "disagree": 0}, "on_each_pair's_order": {"agree": 10, "disagree": 0}, "mean_difference": 0.018, "mean_absolute_difference_as_percent_of_the_mean_size": 2.0, "mean_absolute_difference_in_changes_between_members_as_percent_of_their_mean_size": 12.0}}}]}